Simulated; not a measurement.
{"formula": "Ca6Mg2Rh", "space_group": "Fm-3m", "property": "Bader charges", "method": {"name": "r²SCAN, with Bader's analysis of the density", "program": "our DFT code", "known_error": "In our tests on over 100 crystals, our DFT code's and VASP's mean charges of an element differed by 0.01 e in the median, and by about 0.3 e at most, in perchlorates, where our DFT code's match a calculation with all the electrons."}, "notes": ["A Bader charge is not an oxidation state: in a salt it's usually smaller, and in an alloy it also counts how the atoms share the space.", "Our own script averages the atoms' charges, and gives any maximum of the density on a bond between two like atoms of a non-metal or metalloid to those atoms.", "Electrons between the atoms, as in an electride, count as an atom's unless the density has a maximum there."], "caution": "Some of these results are doubtful; see the notes after them.", "values": {"mean_charges_e": {"Ca": null, "Mg": -1.58, "Rh": -2.72}, "mean_basin_volumes_Å3": {"Ca": 21.1, "Mg": 63.8, "Rh": 47.6}, "electrons_outside_the_atoms_per_formula_unit": null}, "structure": {"cell": {"a": 10.806}, "sites": [["Ca", "24e", 0.2495, 0, 0], ["Mg", "8c", 0.25, 0.25, 0.25], ["Rh", "4a", 0, 0, 0]], "relaxed_in": "r²SCAN", "starting_structure": "a calculated one from the Alexandria database"}, "ground_state": {"method": "r²SCAN", "program": "our DFT code", "energy_above_hull_meV_per_atom": 72, "magnetic_order": "none"}, "notes_on_the_results": {"notes": ["The density has maxima away from the nuclei, whose 0.75 electrons per formula unit belong to no atom.", "Some are so faint that a small change of the density could remove them. Ca has +1.11 e with them and about +0.98 without, so its charge is not settled.", "The basins leave out 4% of the cell, where the density is under 0.001 electrons per bohr³ or belongs to no atom."]}, "run_times": {"this_property": ["Our DFT code, r²SCAN single point with Bader charges (9 atoms, 7×7×7 k-mesh): 14 s on 4 vCPUs (AMD EPYC)."]}}